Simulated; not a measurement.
{"formula": "Zr6PdPt", "space_group": "I4/mmm", "property": "electric field gradients and quadrupole couplings", "method": {"name": "r²SCAN", "program": "our DFT code", "known_error": "These runs use's own PAW data, which differ from the ground state's."}, "notes": ["The gradients are for atoms at rest. Vzz is the tensor's principal value of largest size. A coupling is the size of eQVzz/h, for the isotope's tabulated quadrupole moment Q (Stone, IAEA, INDC(NDS)-0833, 2021). A site's number counts its element's sites in the structure's order.", "Spin–orbit coupling is left out, which can move the gradients at and beside Pt. In our tests it moved some heavy elements' by next to nothing, and Bi's in Bi₂Se₃ by over half.", "We haven't compared a gradient at Pt with measurement, so the known error doesn't cover it."], "caution": "Some of these results are doubtful; see the notes after them.", "structure": {"cell": {"a": 4.712, "c": 14.899}, "sites": [["Zr", "4e", 0, 0, 0.2502], ["Zr", "8g", 0, 0.5, 0.1122], ["Pd", "2a", 0, 0, 0], ["Pt", "2b", 0, 0, 0.5]], "relaxed_in": "r²SCAN", "starting_structure": "a calculated one from the Alexandria database"}, "values": {"sites": {"Zr1": {"Vzz_1e21_V_per_m2": 6.47, "asymmetry": 0.0, "isotope": "91Zr", "quadrupole_coupling_size_MHz": 27.5, "highest_NQR_line_MHz": 8.26}, "Zr2": {"Vzz_1e21_V_per_m2": 2.2, "asymmetry": 0.62, "isotope": "91Zr", "quadrupole_coupling_size_MHz": 9.35, "highest_NQR_line_MHz": 2.63}, "Pd": {"Vzz_1e21_V_per_m2": -7.28, "asymmetry": 0.0, "isotope": "105Pd", "quadrupole_coupling_size_MHz": 116, "highest_NQR_line_MHz": 34.8}, "Pt": {"Vzz_1e21_V_per_m2": -14.2, "asymmetry": 0.0, "Vzz_axis": "along c"}}}, "ground_state": {"method": "r²SCAN", "program": "our DFT code", "energy_above_hull_meV_per_atom": 35, "magnetic_order": "none"}, "notes_on_the_results": {"notes": ["By Löwdin's projections in our DFT code, Pt's d orbitals hold 8.93 electrons, and dxy + dx²−y² − (dxz + dyz)/2 − dz² is +0.07, with z along the axis of Vzz. These counts move charge from anions to cations, so they compare only between sites with like neighbours, and to about 0.03 electron. A positive imbalance makes Vzz more positive, but uneven p orbitals, which aren't counted, often outweigh it.", "The gradient at Pd and Pt is what is left of large parts that cancel. In our repeats of gradients over 0.3 × 10²¹ V/m² that passed our other checks, our DFT code's and VASP's sizes differed by over a quarter at 3 of 36 sites of Pd.", "At Zr1, Zr2 and Pd, a coarser mesh of k-points may change the gradient by up to a quarter, or by 0.04 × 10²¹ V/m² where it is small."]}, "run_times": {"this_property": ["Our DFT code, r²SCAN single point with electric field gradients (8 atoms, 2,700 k-points): 96 s on 4 vCPUs (Intel Xeon).", "Our DFT code, r²SCAN single point with electric field gradients on a coarser k-mesh as a check (8 atoms, 1,125 k-points): 40 s on 4 vCPUs (Intel Xeon).", "Our DFT code, r²SCAN single point (8 atoms, 512 k-points): 24 s on 4 vCPUs (AMD EPYC).", "Together these used 11 vCPU-minutes."]}}